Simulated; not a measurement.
{"formula": "Na2MnI5", "space_group": "Cm", "property": "relaxed structure and formation energy", "method": {"name": "r²SCAN+U+rVV10 (U = 1.7 eV on Mn)", "program": "dft", "known_error": "On oxides and halides with a U in our tests, it missed measured formation enthalpies by 0.03 eV per atom and volumes by 2% on average. Its competing phases and elements may have used any of our builds. Put on one zero, their energies agreed within 0.13 meV per atom in nine of ten, but about one magnetic run in fifty ended in another state."}, "notes": ["A learned potential took the relaxation's first steps, and DFT finished it. No distortion of lower symmetry was looked for, except any that an order of spins or orbitals brings, so the crystal may be unstable against one.", "The values with spin–orbit coupling rest on a further run, with no atom moved and the spins started along c. All the others leave it out.", "The hull is built from a list of measured and predicted phases of these elements, in the same method. Most of those were relaxed by a learned potential and then loosely by DFT, which in a few left the potential's cell as it was.", "The energies of the metals with a U, and of O₂, F₂ and Cl₂, each have a shift that is fitted to measured formation enthalpies.", "The states at the Fermi level are averaged over about 0.1 eV.", "A label such as I1 counts that element's sites, in the structure's order.", "The formation energy is relative to bcc Na, Mn's fitted energy and solid I₂.", "Our list of phases has no other structure of this formula, so none was compared.", "r²SCAN+U+rVV10 can choose the wrong magnetic order, or give one to a crystal that really has none."], "caution": "Some of these results are doubtful; see the notes after them.", "structure": {"cell": {"a": 10.974, "b": 9.383, "c": 7.005, "beta": 123.87}, "sites": [["Na", "4b", 0, 0.2215, 0], ["Mn", "2a", 0.1918, 0, 0.5799], ["I", "2a", 0.2121, 0, 0.9973], ["I", "2a", 0.4868, 0, 0.7596], ["I", "2a", 0.9009, 0, 0.227], ["I", "4b", 0.1962, 0.2898, 0.525]], "relaxed_in": "r²SCAN+U+rVV10 (U = 1.7 eV on Mn)", "before_relaxation": {"source": "a calculated one from the Alexandria database", "space_group": "Cm", "cell": {"a": 11.678, "b": 10.263, "c": 7.163, "beta": 126.03}, "sites": [["Na", "4b", 0, 0.2186, 0], ["Mn", "2a", 0.1811, 0, 0.5919], ["I", "2a", 0.1788, 0, 0.9755], ["I", "2a", 0.4639, 0, 0.7973], ["I", "2a", 0.9084, 0, 0.2168], ["I", "4b", 0.181, 0.2603, 0.5499]]}}, "values": {"formation_energy_eV_per_atom": -0.93, "energy_above_hull_meV_per_atom": 124, "band_gap_eV": 0.0, "states_at_fermi_level_per_eV_per_atom": 0.19, "unenhanced_sommerfeld_coefficient_mJ_per_K2_per_mol_of_atoms": 0.45, "density_g_per_cm3": 4.08, "volume_Å3_per_atom": 37.43, "magnetic_order": "ferromagnetic", "kind_of_order_is_decided_in_this_method": false, "net_moment_μB_per_formula_unit": 4.01, "formation_energy_with_spin_orbit_eV_per_atom": -0.921, "band_gap_with_spin_orbit_eV": 0.0, "states_at_fermi_level_with_spin_orbit_per_eV_per_atom": 0.23, "dimensions_of_bonding": 3, "is_polar": true, "nearest_neighbours_Å": {"Mn–I": 2.74, "Na–I": 3.07}, "neighbours": {"Na": "5 I at 3.07 to 3.16 Å [distorted NaI₅ square pyramid]", "Mn": "5 I (2 at 2.74, 2 at 2.75 and 1 at 2.81 Å) [MnI₅ square pyramid]", "I1": "1 Mn at 2.81 Å and 2 Na at 3.13 Å", "I2": "1 Mn at 2.74 Å and 2 Na at 3.07 Å", "I3": "1 Mn at 2.74 Å and 2 Na at 3.16 Å", "I4": "1 Mn at 2.75 Å and 2 Na at 3.12 and 3.14 Å"}, "shortest_distances_of_other_pairs_Å": {"Na–Mn": 3.96}, "lowest_mixture_of_other_formulas": [{"formula": "NaI", "space_group": "Fm-3m", "share_of_atoms": 0.5, "formation_energy_eV_per_atom": -1.472, "structure_is_from": "the Materials Project"}, {"formula": "MnI2", "space_group": "P-3m1", "share_of_atoms": 0.375, "formation_energy_eV_per_atom": -0.848, "structure_is_from": "the Materials Project"}, {"formula": "I2", "share_of_atoms": 0.125}], "energy_above_that_mixture_meV_per_atom": 124}, "notes_on_the_results": {"notes": ["The crystal's relaxation moved far from the starting structure.", "Through its 5 I, Na shares edges with 1 Na and 2 Mn, and corners with 3 Na (Na–I–Na 117 to 151°) and 1 Mn. Through its 5 I, Mn shares edges with 4 Na, and corners with 2 Na.", "The magnetic order is undecided, since the lowest states are too close to rank with confidence.", "Occupations of the d shells' natural orbitals, out of 1 for each spin, with U = 1.7 eV on Mn: Mn, majority 1.00 × 3, 0.99, 0.87 and minority 0.20, 0.10, 0.05, 0.04 × 2.", "The electrons with a U may settle in several states, and this is the lowest that a search found in this cell.", "It has no gap, as the valence and conduction bands overlap, by at least 0.23 eV.", "With spin–orbit coupling it has no gap, as the valence and conduction bands, of both spins together, overlap by at least 0.21 eV. Without it there is none, as they overlap by at least 0.23 eV. The two overlaps come from different k-points, so a change in them needn't all be the coupling's.", "The crystal comes out as a metal with its U, which suits insulators: a U favours moments, and an order of charges or orbitals that would open a gap can be missed."]}, "run_times": {"relaxation_and_ground_state": ["The learned potential PET-OMat, first guess at the structure, which DFT may not use (8 atoms): 14 s on 4 vCPUs (Intel Xeon).", "r²SCAN+U+rVV10 single point, 4 runs (8 atoms, spin-polarised): from 10 s (18 k-points, light settings) to 15 s (32 k-points) on 4 vCPUs (AMD EPYC), summing to 49 s.", "r²SCAN+U+rVV10 single point, 17 runs (spin-polarised, light settings): from 9 s (8 atoms, 100 k-points) to 32 s (16 atoms, 48 k-points) on 16 vCPUs, summing to 5.6 min.", "r²SCAN+U+rVV10 search for the lowest filling of the orbitals, 2 runs (8 atoms, 2×2×2 k-mesh, spin-polarised, light settings): 35 to 45 s each on 4 vCPUs (Intel Xeon).", "r²SCAN+U+rVV10 relaxation, 6 runs (spin-polarised): from 49 s (8 atoms, 60 k-points, 8 steps) to 3.7 min (16 atoms, 180 k-points, 5 steps) on 16 vCPUs (Intel Xeon), summing to 12 min.", "r²SCAN+U+rVV10 single point with band energies, 2 runs (8 atoms, 360 k-points, spin-polarised): 33 s (bands at 20 k-points) and 59 s (bands at 220 k-points) on 16 vCPUs.", "r²SCAN+U+rVV10 single point with density of states (8 atoms, 60 k-points, 480-point k-mesh for the density of states, spin-polarised): 57 s on 16 vCPUs (Intel Xeon).", "r²SCAN+U+rVV10+SOC single point with density of states (8 atoms, 60 k-points, 480-point k-mesh for the density of states): 90 s on 16 vCPUs (Intel Xeon).", "r²SCAN+U+rVV10+SOC single point with band energies (8 atoms, 60 k-points, bands at 15 k-points): 41 s on 16 vCPUs (Intel Xeon).", "Together these used 6.1 vCPU-hours."]}}